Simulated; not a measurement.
{"formula": "CaAg7F12", "space_group": "Immm", "property": "magnetic ground state among collinear orders", "method": {"name": "r²SCAN", "program": "dft", "known_error": "On oxides and halides that come out as metals without a U in our tests, it told rightly whether a magnet has a net moment or is an antiferromagnet in 25 of 44, and gave moments to 32 of 38 that have no magnetic order. Its competing phases and elements may have used any of our builds. Put on one zero, their energies agreed within 0.13 meV per atom in nine of ten, but about one magnetic run in fifty ended in another state."}, "notes": ["The moments are spins alone, and a site's is that within a sphere whose radius is about 0.4 of its atom's shortest bond.", "A label such as Ag3 counts that element's sites, in the structure's order.", "The polarisation is averaged over about 0.1 eV.", "Without a U, r²SCAN can turn an insulating oxide or halide with moments into a metal.", "r²SCAN can give a metal moments that are too large, or that the real one lacks, and can choose the wrong order."], "values": {"magnetic_order": "ferromagnetic", "kind_of_order_is_decided_in_this_method": true, "net_moment_μB_per_formula_unit": 0.98, "magnetisation_T": 0.037, "site_moments_μB": {"Ag3": 0.52, "Ag4": [0.25, -0.25], "F1": [0.07, -0.07], "F3": 0.11}, "spin_polarisation_at_fermi_level_percent": 1}, "structure": {"cell": {"a": 7.724, "b": 8.01, "c": 9.863}, "sites": [["Ag", "2a", 0, 0, 0], ["Ag", "2b", 0, 0.5, 0.5], ["Ag", "2c", 0.5, 0.5, 0], ["Ag", "8k", 0.25, 0.25, 0.25], ["Ca", "2d", 0.5, 0, 0.5], ["F", "8l", 0, 0.3013, 0.162], ["F", "8m", 0.2518, 0, 0.1516], ["F", "8n", 0.2927, 0.3348, 0]], "relaxed_in": "r²SCAN", "starting_structure": "a calculated one from the Alexandria database"}, "ground_state": {"method": "r²SCAN", "program": "dft", "energy_above_hull_meV_per_atom": 63}, "notes_on_the_results": {"notes": ["The crystal's relaxation began in space group Im-3 with 20 atoms in the primitive cell, and didn't keep that symmetry.", "The pairs that F bridges at over 140° are Ag–F–Ag at 4.93 Å (146°), all parallel.", "This is the lowest state found from 17 collinear starts. One opposed order ends in a cell of another shape, which differs from this one by a strain of up to 12%, and lies 11.1 meV per magnetic atom above this state. That isn't a coupling of the spins. The atoms that count as magnetic here are 1/7 of the Ag.", "The ground state's Fermi level lies about 0.5 eV below a gap of about 1.1 eV, with 6 holes between them for every 40 atoms."]}}